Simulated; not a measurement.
{"formula": "Ag6TeS2", "space_group": "C2/c", "property": "spin–orbit splittings at the band edges", "method": {"name": "r²SCAN with spin–orbit coupling", "program": "dft", "known_error": "In our tests on 11 semiconductors with no atom heavier than tellurium, r²SCAN's split-off energies were typically 5% under the measured ones (in Carrier and Wei, arXiv:cond-mat/0403409), while its gaps are usually too narrow, and its spin splittings have had only one test against measurement (Sakano et al., arXiv:1205.3005)."}, "notes": ["The bands, and so the gap, were made self-consistent with spin–orbit coupling, with no atom moved.", "The crystal has an inversion, which with time reversal keeps every level twofold, so no band's spins are split.", "Coordinates of k are in the reciprocal axes of the conventional cell.", "The remaining notes are on the crystal's structure and ground state.", "r²SCAN puts Cu's and Ag's filled d levels too high, so such a compound's gap is typically 0.6 to 1.1 eV too narrow, and can close."], "values": {"r²SCAN_gap_without_the_coupling_eV": 0.52, "r²SCAN_gap_with_the_coupling_eV": 0.52, "valence_top_at": "zone-boundary point k = (1, 0, 0)", "conduction_bottom_at": "Γ", "valence_spin_splitting_meV": 0, "valence_spin_splitting_coefficient_α_eV_Å": 0, "conduction_spin_splitting_meV": 0, "conduction_spin_splitting_coefficient_α_eV_Å": 0}, "structure": {"cell": {"a": 14.929, "b": 7.002, "c": 9.158, "beta": 124.72}, "sites": [["Ag", "8f", 0.0924, 0.233, 0.1995], ["Ag", "8f", 0.1076, 0.461, 0.928], ["Ag", "8f", 0.1347, 0.1323, 0.5743], ["Te", "4e", 0, 0.929, 0.25], ["S", "8f", 0.1808, 0.4579, 0.7389]], "relaxed_in": "r²SCAN", "starting_structure": "a calculated one from the Alexandria database"}, "ground_state": {"method": "r²SCAN", "program": "dft", "energy_above_hull_meV_per_atom": 29, "magnetic_order": "none"}, "notes_on_the_results": {"notes": ["Without the coupling, neither edge is a threefold level that lies clear of the other bands, so no split-off energy is given."]}, "run_times": {"this_property": ["r²SCAN+SOC single point with band energies (18 atoms, 45 k-points, with a search for the band edges over many further k-points): 41 s on 16 vCPUs (AMD EPYC)."]}}